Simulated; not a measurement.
{"formula": "La2O3", "space_group": "P-3m1", "property": "electronic permittivity and Born charges", "method": {"name": "HSE06 perturbation theory, with the ions held, on the structure from r²SCAN", "program": "dft", "known_error": "In our tests of HSE06 on 19 crystals without moments, the electronic permittivity was typically 2% from the measured one, and at worst 35% too low."}, "notes": ["The indices and the reflectance, at normal incidence, hold well below the gap and above the vibrations, and the polarisability is by Clausius and Mossotti's relation. A single permittivity is a mean over directions, and the single index and the reflectance follow from the mean electronic permittivity. The principal indices are listed lowest first, and the birefringence is their spread.", "Tensors have x along a and y in the plane of a and b, and a Born tensor is that of the atom at its site's listed position, with a row for each direction of the field. An element's sites are numbered in the structure's order.", "The structure's stability wasn't tested in HSE06.", "The remaining notes are on the crystal's structure and ground state.", "The gap in r²SCAN is typically 20 to 30% too narrow, by our tests."], "structure": {"cell": {"a": 3.935, "c": 6.126}, "sites": [["La", "2d", "1/3", "2/3", 0.2461], ["O", "1a", 0, 0, 0], ["O", "2d", "1/3", "2/3", 0.6461]], "relaxed_in": "r²SCAN", "starting_structure": "a calculated one from the Materials Project"}, "values": {"electronic_permittivity": 4.16, "refractive_index": 2.04, "principal_refractive_indices": [2.023, 2.049, 2.049], "birefringence": 0.027, "reflectance_below_the_gap": 0.117, "electronic_polarisability_Å3_per_formula_unit": 10.1, "electronic_permittivity_tensor": [[4.2, 0, 0], [0, 4.2, 0], [0, 0, 4.09]], "born_charges_e": [{"site": "La", "mean": 4.02, "tensor": [[4.15, 0, 0], [0, 4.15, 0], [0, 0, 3.77]]}, {"site": "O1", "mean": -2.63, "tensor": [[-2.68, 0, 0], [0, -2.68, 0], [0, 0, -2.54]]}, {"site": "O2", "mean": -2.71, "tensor": [[-2.81, 0, 0], [0, -2.81, 0], [0, 0, -2.5]]}]}, "measured": ["Measured: electronic permittivity 4 (from refractive index squared).", "Measured: electronic permittivity 4 (refractive index squared).", "Measured: refractive index 1.89 (at 2000 nm).", "Measured: refractive index 2.", "Measured: refractive index 2.03 (at 589 nm)."], "ground_state": {"method": "r²SCAN", "program": "dft", "energy_above_hull_meV_per_atom": 0, "magnetic_order": "none"}, "run_times": {"this_property": ["HSE06 single point (5 atoms, 36 k-points): 6 s on 16 vCPUs (Intel Xeon).", "HSE06 DFPT permittivity and Born charges with their ground state (5 atoms, 36 k-points, 96-point k-mesh for the field's response in a reduced basis, 3×3×3 k-mesh for the exact exchange in that response): 6.4 min on 16 vCPUs (Intel Xeon).", "Together these used 1.7 vCPU-hours."]}}